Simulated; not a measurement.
{"formula": "AgMnVO4", "space_group": "Pnma", "property": "band gap and magnetic moments under pressure", "method": {"name": "r²SCAN+U (U = 1.7 eV on Mn and 1 eV on V), from cells of slightly less and more volume with the shape and atoms relaxed, at 0 K", "program": "dft", "known_error": "In our tests of r²SCAN on nine mostly stiff crystals without moments, the gap's dE/d ln V was on average 1.0 eV from the measured one and its dE/dP 7 meV per GPa, though a soft crystal's error per GPa can be many times that, and those tests say nothing of a magnet's slopes."}, "notes": ["The remaining notes are on the crystal's structure and ground state.", "In our tests on oxides, the gap in r²SCAN with a U missed measured ones by 0.5 eV on average, and was about as often too wide as too narrow.", "r²SCAN+U can choose the wrong magnetic order, or give one to a crystal that really has none."], "structure": {"cell": {"a": 9.572, "b": 6.827, "c": 5.363}, "sites": [["Ag", "4c", 0.15, 0.25, 0.4983], ["Mn", "4a", 0, 0, 0], ["V", "4c", 0.3219, 0.25, 0.0198], ["O", "4c", 0.1383, 0.25, 0.0575], ["O", "4c", 0.3814, 0.25, 0.713], ["O", "8d", 0.1153, 0.552, 0.6757]], "relaxed_in": "r²SCAN+U (U = 1.7 eV on Mn and 1 eV on V)", "starting_structure": "a calculated one from the Materials Project"}, "values": {"gap_slope_with_pressure_meV_per_GPa": -18.1, "gap_slope_with_log_volume_eV": 1.88, "least_direct_gap_slope_with_log_volume_eV": 2.17, "log_moment_slope_with_log_volume": 0.1, "hydrostatic_bulk_modulus_GPa": 104}, "ground_state": {"method": "r²SCAN+U", "program": "dft", "energy_above_hull_meV_per_atom": 11, "band_gap_eV": 2.2, "magnetic_order": "antiferromagnetic"}, "notes_on_the_results": {"notes": ["With 2% less and more volume (steps of 0.02 in ln V), and the shape and atoms relaxed, in the same magnetic order, the pressure changes by +2.18 and −1.96 GPa, which is a bulk modulus of 104 GPa. Each 1% of volume changes a by 0.34%, b by 0.40% and c by 0.25%.", "The r²SCAN+U gap changes by −41 meV when squeezed and by +35 meV when stretched, so dE/d ln V is 1.88 eV and dE/dP is −18.1 meV per GPa.", "The least direct gap changes by −45 meV when squeezed and by +42 meV when stretched, so its dE/d ln V is 2.17 eV and its dE/dP is −21.0 meV per GPa.", "The integral of the spin density's size, which is 0.70 μB per atom, changes by −0.22% when squeezed and by +0.20% when stretched, so d ln m/d ln V is 0.10."]}, "run_times": {"this_property": ["r²SCAN+U relaxation in a fixed cell, 6 runs (56 atoms, 60 k-points, spin-polarised): from 3.1 min (2 steps) to 6.1 min (5 steps) on 16 vCPUs, summing to 29 min.", "r²SCAN+U single point with band energies, 3 runs (56 atoms, 60 k-points, spin-polarised): from 2.2 min (bands at 20 k-points) to 5.1 min (bands at 69 k-points) on 16 vCPUs (AMD EPYC), summing to 9.5 min.", "Together these used 10 vCPU-hours."]}}